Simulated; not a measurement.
{"formula": "Si", "crystal": "Si", "space_group": "Fd-3m", "property": "how much a point defect lowers the lattice thermal conductivity", "of": {"defect": "V on Si's site", "site": "8a (0.125, 0.125, 0.125)", "charge": 0, "unpaired_electrons": 3, "masses_amu": {"V": 50.9, "Si": 28.1}, "1e20_per_cm3_as_percent_of_the_atoms": 0.2}, "method": {"programs": "VASP 6.6.1, with our own scripts for the relaxations and force constants", "steps": ["The defect's spin and starting structure were taken from a separate search of ours in VASP, among several structures. By that search's energies in r²SCAN, set against HSE06's band edges, this is its stable charge for Fermi levels from 0 to 0.53 eV above the valence-band top, in a gap of 1.14 eV.", "The aim was to relax it in r²SCAN in supercells of 64 and 216 sites, and in HSE06 and PBEsol in 64, and to take its force constants from moving the nearby atoms by ±0.02 Å, for its scattering of phonons. The runs have a cutoff of 420 eV and one k-point, away from Γ, but for r²SCAN's relaxation in the small supercell, which has 4 symmetric ones."], "sites_in_the_supercells": {"small": 64, "large": 216}}, "no_result": "Relaxed in r²SCAN, in the small supercell with 4 symmetric k-points, its highest filled level lies only 0.07 eV below the lowest empty one of that spin. Its vibrations would then mix those levels, which force constants don't describe.", "structure": {"host": {"cell_in_Å": {"r²SCAN": {"a": 5.44}, "HSE06": {"a": 5.432}, "PBEsol": {"a": 5.436}}, "sites_in_r²SCAN": [["Si", "8a", 0.125, 0.125, 0.125]], "origin_choice": 2, "starting_structure": "a measured one from the Crystallography Open Database"}}, "run_times": ["r²SCAN relaxation in VASP (64 atoms): 645 s on 32 vCPUs (AMD EPYC)."]}